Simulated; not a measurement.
{"formula": "Sr2Pt4InSn3", "space_group": "P-4m2", "property": "electric field gradients and quadrupole couplings", "method": {"name": "r²SCAN", "program": "dft", "known_error": "These runs use's own PAW data, which differ from the ground state's."}, "notes": ["The gradients are for atoms at rest. Vzz is the tensor's principal value of largest size. A coupling is the size of eQVzz/h, for the isotope's tabulated quadrupole moment Q (Stone, IAEA, INDC(NDS)-0833, 2021). A site's number counts its element's sites in the structure's order.", "Spin–orbit coupling is left out, which can move the gradients at and beside Pt, In and Sn. In our tests it moved some heavy elements' by next to nothing, and Bi's in Bi₂Se₃ by over half."], "caution": "Some of these results are doubtful; see the notes after them.", "structure": {"cell": {"a": 4.648, "c": 10.736}, "sites": [["Sr", "2g", 0, 0.5, 0.2431], ["Pt", "1a", 0, 0, 0], ["Pt", "1b", 0.5, 0.5, 0], ["Pt", "2g", 0, 0.5, 0.6312], ["In", "1c", 0.5, 0.5, 0.5], ["Sn", "1d", 0, 0, 0.5], ["Sn", "2g", 0, 0.5, 0.8766]], "relaxed_in": "r²SCAN", "starting_structure": "a calculated one from the Alexandria database"}, "values": {"sites": {"Sr": {"Vzz_1e21_V_per_m2": 1.25, "asymmetry": 0.15, "isotope": "87Sr", "quadrupole_coupling_size_MHz": 9.21, "highest_NQR_line_MHz": 1.53}, "Pt1": {"Vzz_1e21_V_per_m2": 7.9, "asymmetry": 0.0, "Vzz_axis": "along c"}, "Pt2": {"Vzz_1e21_V_per_m2": 7.71, "asymmetry": 0.0, "Vzz_axis": "along c"}, "Pt3": {"Vzz_1e21_V_per_m2": 8.54, "asymmetry": 0.21, "Vzz_axis": "at right angles to c"}, "In": {"Vzz_1e21_V_per_m2": -1.83, "asymmetry": 0.0, "isotope": "115In", "quadrupole_coupling_size_MHz": 34.2, "highest_NQR_line_MHz": 5.69}, "Sn1": {"Vzz_1e21_V_per_m2": -6.4, "asymmetry": 0.0}, "Sn2": {"Vzz_1e21_V_per_m2": -3.08, "asymmetry": 0.12}}}, "ground_state": {"method": "r²SCAN", "program": "dft", "energy_above_hull_meV_per_atom": 7, "magnetic_order": "none"}, "notes_on_the_results": {"notes": ["At Pt1, a coarser mesh of k-points changes the gradient by 5%.", "By Löwdin's projections in the DFT code, Pt1's d orbitals hold 9.13 electrons, and dxy + dx²−y² − (dxz + dyz)/2 − dz² is −0.04, with z along the axis of Vzz; Pt2's d orbitals hold 9.13 electrons, and dxy + dx²−y² − (dxz + dyz)/2 − dz² is −0.03, with z along the axis of Vzz; Pt3's d orbitals hold 9.12 electrons, and dxy + dx²−y² − (dxz + dyz)/2 − dz² is 0.00, with z along the axis of Vzz. These counts move charge from anions to cations, so they compare only between sites with like neighbours, and to about 0.03 electron. A positive imbalance makes Vzz more positive, but uneven p orbitals, which aren't counted, often outweigh it.", "The gradient at Pt1, Pt2 and Pt3 is what is left of large parts that cancel.", "At Sr, In, Sn1 and Sn2, a coarser mesh of k-points may change the gradient by up to a quarter, or by 0.04 × 10²¹ V/m² where it is small.", "We haven't compared a gradient at Pt1, Pt2 and Pt3 with measurement, so the known error doesn't cover it."]}, "run_times": {"this_property": ["r²SCAN single point with electric field gradients (10 atoms, 1,690 k-points): 2.8 min on 4 vCPUs (Intel Xeon).", "r²SCAN single point with electric field gradients on a coarser k-mesh as a check (10 atoms, 784 k-points): 79 s on 4 vCPUs (Intel Xeon).", "r²SCAN single point (10 atoms, 384 k-points): 51 s on 4 vCPUs (AMD EPYC).", "Together these used 20 vCPU-minutes."]}}